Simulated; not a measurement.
{"formula": "Zr6FeTe2", "space_group": "P-62m", "property": "a calculation that gave no result", "of": {"calculation": "the spins' linear response", "settings": {"transition": "Néel", "functional": "r2SCAN"}}, "method": {"name": "the spins' linear response, for the crystal as relaxed in r²SCAN", "program": "dft"}, "notes": ["The remaining notes are on the crystal's structure and ground state.", "r²SCAN can give a metal moments that are too large, or that the real one lacks, and can choose the wrong order."], "caution": "The crystal's structure or ground state is in some doubt; see the notes after the results.", "structure": {"cell": {"a": 7.765, "c": 3.68}, "sites": [["Zr", "3f", 0.408, 0, 0], ["Zr", "3g", 0.7604, 0, 0.5], ["Fe", "1a", 0, 0, 0], ["Te", "2d", "1/3", "2/3", 0.5]], "relaxed_in": "r²SCAN", "starting_structure": "a measured one from the Crystallography Open Database"}, "ground_state": {"method": "r²SCAN", "program": "dft", "energy_above_hull_meV_per_atom": 0, "magnetic_order": "antiferromagnetic"}, "notes_on_the_results": {"notes": ["The calculation in r²SCAN gave no ordering temperature. The response couldn't be completed, as happens where a moment dies on the finer mesh or the state is unstable, so there are no values.", "The remaining notes are on the crystal's structure and ground state.", "A non-collinear magnetic order, of which none was calculated, is likely to be lower.", "In its magnetic order, a distortion shifts atoms by up to 0.06 Å, which is averaged out in the structure that is given."]}, "run_times": {"this_calculation": ["r²SCAN single point (18 atoms, 42 k-points, spin-polarised, light settings): 2.2 min on 4 vCPUs (AMD EPYC).", "r²SCAN single point with exchange couplings, stopped by an error (18 atoms, 256 k-points, spin-polarised): 4.1 min on 32 vCPUs (AMD EPYC).", "Together these used 2.4 vCPU-hours."]}}